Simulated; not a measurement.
{"step": "SiF2I2* → SiF2I* + I*", "face": "HfSi(210)", "about": "Part of a network of reactions for the thermal atomic layer deposition of HfSi on itself. The slab was cut from the crystal at rev-vdW-DF2's lattice (a = 6.878, b = 3.778, c = 5.234 Å), and is 6.0 Å thick, with its lowest 42% of atoms held and Si outermost. In rev-vdW-DF2 it had the lowest surface energy of 39 endings of 9 low-index faces that aren't polar, each in its smallest cell, at chemical potentials midway between those of the film's equilibria with its two neighbouring solids. In rev-vdW-DF2's tests of this slab with Cl, CO and an adatom, a finer k-mesh than the energies' moved an energy of adsorption by up to 0.004 eV (0.2%), a wider cell (where the site was the same) by 0.009 eV (0.5%), and more held layers by 0.07 eV (4.1%), where the percentages are of those energies' mean size.", "method": "Plane-wave PAW DFT in our DFT code. rev-vdW-DF2 made the structures and vibrations, from starts that learned potentials proposed, and r²SCAN+rVV10, optB88-vdW and RPBE are single points on those structures. optB88-vdW is close kin to rev-vdW-DF2, so their agreement shows little, and RPBE has no dispersion, so it binds large fragments too weakly. A star marks what is adsorbed. Each fragment is alone in its cell on a clean face, where a film that grows is crowded and rough. Energies are electronic, with no zero-point energy unless they say so. The slab is Hf24Si24, with its lowest 20 atoms held, in a cell of 1.07 nm² by 22.5 Å, with a dipole correction. Its k-mesh is 2×2 shifted for structures and 3×3 for energies, which are extrapolated from a Gaussian smearing of 0.2 eV. Each energy had a search for lower electronic states. rev-vdW-DF2's also tested for a magnet, and the other methods have spin only where it found one. Wavenumbers are with the slab held still, so by the reduced mass the stretch of a bond to one of its atoms is too low, by up to about half where that atom is much the lighter. Reactants and products are each at their lowest found, and apart, from runs that aren't among those timed here. For a metal complex that any cycle doses, a whole silane, H2, O2, O3 and N2O, that is only among the forms in which it lands from the gas. Free molecules and solids were relaxed in rev-vdW-DF2 too, in cells and meshes of their own, and each method has one cutoff for them and the slab. Atoms count as bonded within 1.22 times the sum of their covalent radii plus 0.1 Å, and hollows of different stacking aren't told apart.", "search": "The learned potential PET-MAD began 18 scans and 40 guesses with the bonds half made, and refined the lowest, which it also tried at 24 other places. DFT tried 3 of the lowest paths, and a lower one may exist. Moves between sites and conformers are taken to be faster than the step. One calculator jumped between all these structures, which is the likely cause of any warning on its trajectory's energy. Another learned potential's lower saddle isn't used, as it's only a move of the products.", "known_errors": ["Against 15 barriers of small molecules on Ru, Rh, Ir and NiAl, derived from measurements (three are those of functionals that match molecular beams, one of them RPBE), the mean absolute error was 0.41 eV (46% of the mean size) in rev-vdW-DF2, 0.50 (55%) in r²SCAN+rVV10, 0.35 (39%) in optB88-vdW and 0.16 (18%) in RPBE. On average rev-vdW-DF2 put the 7 from the gas 0.56 eV (77%) too low, the 5 splittings on the surface 0.29 eV (31%) too low and the 3 recombinations 0.28 eV (22%) too high. In rev-vdW-DF2, 29 differences between them of over 0.2 eV (0.87 on average) were 58% off, and 86% had the right sign. So rev-vdW-DF2 missed our pass mark (0.2 eV and 25%, with differences under 50% off and 85% right in sign). RPBE met it. Trends between faces are barely tested. No measured case had a halogen, a precursor or a large ligand, or was on Mo or a silicide.", "A random 162 steps were searched again on PET-MAD alone, about three times as hard and from another seed. In rev-vdW-DF2 its top was over 0.1 eV lower (about 14% of a typical barrier) in 24, and that much higher in 11. Only 10 of the lower ones were converged saddles that lead to the products, and those were at most 0.5 eV lower.", "As a test of the program alone, VASP made r²SCAN+rVV10 single points on the same structures for 1099 steps of smaller fragments without spin. Its barriers differed from our DFT code's by a mean 0.004 eV (0.6% of their mean size), and by at most 0.03."], "outcome": "The top is a saddle that was converged on DFT's forces, with a negative curvature along its mode. DFT relaxations from its two sides gave the structures before and after it. Those could stop at 0.05 eV/Å, so either may be a shelf and no true minimum.", "top_above_the_reactants_eV": {"rev-vdW-DF2": 0.11, "r²SCAN+rVV10": 0.11, "optB88-vdW": 0.06, "RPBE": 0.01, "range": "0.10 eV, of values near zero (0.05 eV without RPBE)"}, "top_above_the_free_molecule_eV": {"rev-vdW-DF2": -1.97, "r²SCAN+rVV10": -1.86, "optB88-vdW": -2.03, "RPBE": -0.67, "range": "1.36 eV, 83% of their mean size (0.17 eV without RPBE)", "signs": "agree"}, "reaction_energy_eV": {"rev-vdW-DF2": -0.83, "r²SCAN+rVV10": -0.95, "optB88-vdW": -0.91, "RPBE": -1.03, "range": "0.20 eV, 22% of their mean size (0.12 eV without RPBE)", "signs": "agree"}, "rates": {"about": "By transition-state theory, at kT/h over the highest in free energy of the top and the two sides, with no tunnelling, diffusion or count of equivalent paths. Where two fragments meet, a constant is per site, and is to be multiplied by both coverages. The adsorbate's atoms vibrate harmonically on a rigid slab, with imaginary modes and those under 50 cm⁻¹ raised to that, which understates the entropy of what is loosely bound.", "°C": [200, 300, 400], "forward": {"rev-vdW-DF2_zero_point_change_to_the_top_eV": 0.0, "rev-vdW-DF2_prefactor_over_the_top_at_300_°C_per_s": "1.5e+12", "log10_rate_constant_per_s": {"rev-vdW-DF2": [11.1, 11.3, 11.4], "r²SCAN+rVV10": [11.0, 11.2, 11.4], "optB88-vdW": [11.5, 11.7, 11.7], "RPBE": [12.1, 12.2, 12.2], "range": [1.1, 1.0, 0.8], "range_without_RPBE": [0.5, 0.5, 0.3]}}, "backward": {"rev-vdW-DF2_zero_point_change_to_the_top_eV": 0.0, "rev-vdW-DF2_prefactor_over_the_top_at_300_°C_per_s": "3.3e+12", "log10_rate_constant_per_s": {"rev-vdW-DF2": [2.5, 4.3, 5.5], "r²SCAN+rVV10": [1.1, 3.1, 4.5], "optB88-vdW": [2.1, 4.0, 5.2], "RPBE": [1.5, 3.4, 4.8], "range": [1.4, 1.2, 1.0], "range_without_RPBE": [1.4, 1.2, 1.0]}}, "from_the_gas": {"about": "Of an ideal gas that is trapped at every collision, and then either leaves or takes this step, on 15 sites a nm².", "collisions_per_site_and_s_at_10_Pa": [4500.0, 4100.0, 3800.0], "log10_chance_per_collision": {"rev-vdW-DF2": [0.0, 0.0, 0.0], "r²SCAN+rVV10": [0.0, 0.0, 0.0], "optB88-vdW": [0.0, 0.0, 0.0], "RPBE": [0.0, -0.1, -0.2], "range": [0.0, 0.1, 0.2], "range_without_RPBE": [0.0, 0.0, 0.0]}}}, "in_rev-vdW-DF2": {"apart": {"SiF2I2*": "Si to 1 Hf; I to 2 Hf (×2)", "SiF2I*": "F to 1 Hf; Si to 2 Hf; I to 1 Hf", "I*": "I to 1 Hf"}, "along_the_path": {"before": {"eV_against_the_top_on_the_structures_mesh": -0.1, "parting_Si2–I5_Å": 3.06, "bonded": "Si to 1 Hf; I to 2 Hf (×2)"}, "top": {"eV_against_the_top_on_the_structures_mesh": 0.0, "parting_Si2–I5_Å": 3.35, "bonded": "Si to 1 Hf; I to 1 Hf; I to 2 Hf"}, "after": {"eV_against_the_top_on_the_structures_mesh": -0.36, "parting_Si2–I5_Å": 3.68, "bonded": "F to 1 Hf; Si to 2 Hf; I to 1 Hf; I to 2 Hf"}}, "at_the_top": {"bonds_to_the_slab_Å": {"Si2–Hf(s)": [2.78], "I4–Hf(s)": [2.91], "I5–Hf(s)": [3.06, 3.07]}, "own_bonds_Å": {"F1–Si2": 1.62, "Si2–F3": 1.62, "Si2–I4": 2.8}, "bader_charge_e": -1.04, "bader_charges_e": {"F1": -0.86, "Si2": 1.59, "F3": -0.87, "I4": -0.45, "I5": -0.45}, "work_function_eV": {"clean": 4.4, "with_it": 5.21}, "d_band_centre_of_the_bonded_atoms_when_clean_eV": 1.4, "largest_move_of_a_slab_atom_Å": 0.24, "wavenumbers_cm-1": "16i 26 47 49 78 93 98 115 130 141 181 245 333 781 817", "structure_Å": "F1 0.00 0.00 3.15; Si2 -1.27 -0.37 2.22; F3 -2.34 -0.88 3.33; I4 -2.49 2.15 2.42; I5 -1.59 -3.69 1.95; Hf(s) -0.80 -1.65 -0.20; Hf(s) -3.09 2.98 -0.31; Hf(s) -2.84 -4.17 -0.80"}}, "doubts": ["Some of these results are doubtful; see the notes after them."], "notes_on_the_results": {"doubts": ["On PET-MAD the molecule broke as it landed in 43 of 112 tries, so it probably also has a faster way to split than this one."]}, "run_times": ["a search for a fragment's poses with the learned potential PET-MAD (53 atoms): 869 s on 16 vCPUs (Intel Xeon).", "a search for a step's saddles with the learned potential PET-MAD (53 atoms): 855 s on 16 vCPUs (AMD EPYC).", "rev-vdW-DF2 search for a saddle and its ends in our DFT code, with the learned potential PET-MAD choosing the steps (53 atoms): 753 s on 16 vCPUs (AMD EPYC).", "rev-vdW-DF2 relaxation of a slab in our DFT code (48 atoms): 69 s on 16 vCPUs (Intel Xeon).", "rev-vdW-DF2 single point on a slab in our DFT code, with a search for lower electronic states, 3 runs (48 to 53 atoms): 25 to 271 s each on 16 vCPUs (Intel Xeon, Intel Xeon 6975P-C).", "r²SCAN+rVV10 single point on a slab in our DFT code, with a search for lower electronic states, 2 runs (48 to 53 atoms): 90 to 152 s each on 16 vCPUs (AMD EPYC, Intel Xeon 6975P-C).", "optB88-vdW single point on a slab in our DFT code, with a search for lower electronic states, 2 runs (48 to 53 atoms): 50 to 98 s each on 16 vCPUs (AMD EPYC, Intel Xeon Platinum 8259CL).", "RPBE single point on a slab in our DFT code, with a search for lower electronic states, 2 runs (48 to 53 atoms): 24 to 40 s each on 16 vCPUs (AMD EPYC, Intel Xeon 6975P-C).", "rev-vdW-DF2 force constants of an adsorbate by finite differences in our DFT code (53 atoms): 479 s on 16 vCPUs (Intel Xeon 6975P-C)."]}